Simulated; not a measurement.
{"formula": "Ca6Bi3P", "space_group": "P2_1/c", "property": "spin–orbit splittings at the band edges", "method": {"name": "r²SCAN with spin–orbit coupling", "program": "dft", "known_error": "In our tests on 11 semiconductors with no atom heavier than tellurium, r²SCAN's split-off energies were typically 5% under the measured ones (in Carrier and Wei, arXiv:cond-mat/0403409), while its gaps are usually too narrow, and its spin splittings have had only one test against measurement (Sakano et al., arXiv:1205.3005)."}, "notes": ["The bands, and so the gap, were made self-consistent with spin–orbit coupling, with no atom moved.", "The crystal has an inversion, which with time reversal keeps every level twofold, so no band's spins are split.", "The remaining notes are on the crystal's structure and ground state.", "Without spin–orbit coupling, the gap in r²SCAN+rVV10 of a compound of Pb, Bi or Po can be far wider than the real one, as it is in PbTe and Bi₂Te₃.", "With spin–orbit coupling a gap in r²SCAN+rVV10 is usually too narrow, so it needn't be nearer the real one than the gap without."], "values": {"r²SCAN_gap_without_the_coupling_eV": 1.05, "r²SCAN_gap_with_the_coupling_eV": 0.8, "valence_top_at": "Γ", "conduction_bottom_at": "Γ", "valence_spin_splitting_meV": 0, "valence_spin_splitting_coefficient_α_eV_Å": 0, "conduction_spin_splitting_meV": 0, "conduction_spin_splitting_coefficient_α_eV_Å": 0}, "structure": {"cell": {"a": 7.652, "b": 8.163, "c": 13.199, "beta": 124.89}, "sites": [["Ca", "4e", 0.1391, 0.1793, 0.4401], ["Ca", "4e", 0.2536, 0.7052, 0.4292], ["Ca", "4e", 0.3974, 0.0657, 0.2618], ["Bi", "2a", 0, 0, 0], ["Bi", "4e", 0.2239, 0.0745, 0.7472], ["P", "2d", 0.5, 0, 0.5]], "relaxed_in": "r²SCAN+rVV10", "starting_structure": "a calculated one from the Alexandria database"}, "ground_state": {"method": "r²SCAN+rVV10", "program": "dft", "energy_above_hull_meV_per_atom": 63, "magnetic_order": "none"}, "notes_on_the_results": {"notes": ["Without the coupling, neither edge is a threefold level that lies clear of the other bands, so no split-off energy is given."]}, "run_times": {"this_property": ["r²SCAN single point (20 atoms, 18 k-points): 21 s on 4 vCPUs (AMD EPYC).", "r²SCAN single point (20 atoms, 60 k-points): 17 s on 16 vCPUs (AMD EPYC).", "r²SCAN single point with band energies, 2 runs (20 atoms, 18 k-points): 9 s (bands at 11 k-points) and 26 s (bands at 68 k-points) on 16 vCPUs (AMD EPYC).", "r²SCAN+SOC single point with band energies (20 atoms, 18 k-points, with a search for the band edges over many further k-points): 31 s on 16 vCPUs (AMD EPYC).", "Together these used 24 vCPU-minutes."]}}